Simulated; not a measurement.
{"formula": "CdSe", "space_group": "P6_3mc", "property": "a first look at the phonon spectrum and its stability", "method": {"name": "harmonic phonons in a learned potential, starting from the crystal as relaxed in r²SCAN+rVV10", "program": "the learned potential PET-OMat", "settings": {"potential": "PET-OMat"}, "run_in": "PET-OMat", "by_quantity": ["standard entropy: PET-OMat, harmonic, on a structure that the potential relaxed and DFT didn't, at 298 K", "heat capacity: PET-OMat, harmonic, at constant volume, on a structure that the potential relaxed and DFT didn't, at 298 K", "highest phonon at Γ without LO–TO splitting: PET-OMat, harmonic, on a structure that the potential relaxed and DFT didn't"], "in_general": "The potential, and not DFT, relaxes the crystal. Force constants come from moving each atom in a supercell. A potential has no electric fields or spins, so the LO–TO splitting is missing. In PET-MAD, 14 of 217 non-magnetic crystals known at room temperature have imaginary modes, and nine in ten of the stable ones' entropies lie within 8% of measured ones (CRC Handbook; Robie and Hemingway, 1995). The potential gives the forces, and no DFT is run. Our own scripts relax the crystal, and find the force constants and frequencies at the calculated wavevectors. phonopy interpolates, and the scripts sum over its modes."}, "notes": ["Dispersion: every mode's frequency in cm⁻¹ along three lines from Γ, in the reciprocal axes of the conventional cell, up to the wave that doubles the primitive cell. A point with * is interpolated."], "values": {"has_no_imaginary_phonon_by_a_learned_potential": true, "lowest_optical_phonon_at_Γ_(negative_if_imaginary)_by_a_learned_potential_in_cm⁻¹": 37, "highest_phonon_at_Γ_without_the_LO_shift_by_a_learned_potential_in_cm⁻¹": 174, "lowest_phonon_among_the_waves_that_double_the_cell_(negative_if_imaginary)_by_a_learned_potential_in_cm⁻¹": 30, "most_imaginary_phonon_(negative_or_0_if_there_is_none)_by_a_learned_potential_in_cm⁻¹": 0, "top_of_the_phonon_spectrum_by_a_learned_potential_in_cm⁻¹": 188, "mean_phonon_frequency_by_a_learned_potential_in_cm⁻¹": 117, "ratio_of_the_lowest_phonon_gap's_upper_edge_to_its_lower_(1_if_there_is_no_gap)_by_a_learned_potential": 1.22, "zero-point_energy_by_a_learned_potential_in_meV_per_atom": 21.7, "vibrational_entropy_at_298_K_by_a_learned_potential_in_J/(K·mol_of_atoms)": 43.8, "harmonic_heat_capacity_at_298_K_by_a_learned_potential_in_J/(K·mol_of_atoms)": 24.2}, "structure": {"cell": {"a": 4.317, "c": 7.041}, "sites": [["Cd", "2b", "1/3", "2/3", 0], ["Se", "2b", "1/3", "2/3", 0.3759]], "relaxed_in": "r²SCAN+rVV10", "starting_structure": "a measured one from the Crystallography Open Database"}, "notes_on_the_results": {"notes": ["Harmonic phonons in the learned potential PET-OMat, which learned PBE, from moving each atom in a supercell at least 17 Å across. The potential itself relaxed the crystal, to 29.88 Å³ per atom, and every value here is for that structure, which DFT didn't relax. The potential has no electric fields, so a polar insulator's LO–TO splitting is missing, and the top of its spectrum may be too low.", "Stability: no mode is imaginary at the wavevectors that were calculated, and the interpolation finds none between them, though it can miss a weak instability to a uniform strain.", "At Γ the optical modes are at 37 (×2), 118, 153, 158 (×2), 159 (×2) and 174 cm⁻¹. The whole spectrum's top is 188 cm⁻¹.", "On the zone's boundary, where a wave doubles the cell, the lowest mode at each point is 30 cm⁻¹ at A, 36 cm⁻¹ at M and 42 cm⁻¹ at L. The softest has 63% of its kinetic energy on Cd and 37% on Se, and moves the atoms mostly perpendicular to c.", "Branches, with each element's share of their kinetic energy: 6 from 0 to 126 cm⁻¹ (74% Cd, 26% Se); 6 from 153 to 188 cm⁻¹ (74% Se, 26% Cd). The gap between them is 27 cm⁻¹ wide, and the frequency of its upper edge is 1.22 times that of its lower edge.", "The mean frequency is 117 cm⁻¹. By element it is 94 for Cd and 139 for Se. At 298 K the root-mean-square displacement along one axis, averaged over all directions, is 0.142 Å for Cd and 0.123 Å for Se.", "The zero-point energy is 21.7 meV per atom, and the vibrational free energy, with it, is −56 meV per atom at 298 K, −222 at 600 K and −503 at 1000 K. At 298 K the entropy is 43.8 and the heat capacity at constant volume 24.2 J/(K·mol of atoms), which is 97% of 3R. These leave out anharmonicity, thermal expansion and any part of the electrons or spins.", "Along (ζ, 0, 0), ζ = 0: 0 (×3), 37 (×2), 118, 153, 158 (×2), 160 (×2), 174; ζ = 1/8*: 16, 16, 38, 39, 49, 115, 154, 158, 161, 162, 170, 175; ζ = 1/4: 29, 33, 44, 58, 73, 116, 156, 159, 162, 164, 178, 187; ζ = 3/8*: 34, 45, 46, 57, 98, 123, 159, 160, 161, 167, 178, 185; ζ = 1/2: 36, 45, 50, 56, 109, 126, 160, 162, 162, 168, 174, 180.", "Along (ζ, ζ, 0), ζ = 0: as above; ζ = 1/6*: 36, 39, 51, 59, 78, 117, 157, 159, 165, 166, 178, 185; ζ = 1/4: 48, 50, 55, 59, 100, 121, 155, 161, 169, 170, 176, 181; ζ = 1/3*: 51, 54, 55 (×2), 114 (×2), 158 (×2), 171 (×2), 172, 182; ζ = 1/2: 36, 45, 50, 56, 109, 126, 160, 162, 162, 168, 174, 180.", "Along (0, 0, ζ), ζ = 0: as above; ζ = 1/8*: 9 (×2), 22, 37 (×2), 115, 158 (×2), 159 (×2), 164, 176; ζ = 1/4: 18 (×2), 36 (×2), 43, 107, 158 (×2), 159 (×2), 178, 181; ζ = 3/8*: 25 (×2), 34 (×2), 62, 96, 158 (×2), 159 (×2), 180, 188; ζ = 1/2: 30 (×4), 80 (×2), 158 (×4), 184 (×2)."]}, "run_times": {"this_calculation": ["The learned potential PET-OMat, relaxation, and finite-displacement phonons in a supercell (256 atoms, 24 displacements): 22 s on 4 vCPUs (AMD EPYC).", "phonopy, phonon spectrum and thermal properties from given force constants (4 atoms): 2 s on 4 vCPUs (AMD EPYC).", "phonopy, phonon dispersion from given force constants (4 atoms): 1 s on 4 vCPUs (AMD EPYC).", "Together these used 1.7 vCPU-minutes."]}}